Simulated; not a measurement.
{"material": "amorphous Sn₇₈Si₂₂ oxide", "nominal_atomic_percent": {"O": 66.67, "Si": 7.33, "Sn": 26.0}, "how_its_cells_were_made": "The learned potential PET-MAD-S 1.6 cooled 6 melts of about 100 atoms (starting temperature 3100 to 3900 K) at 69 to 86 K/ps, with its pressure corrected to DFT's, to 45% of their starting temperature, and then to 300 K in a few ps. VASP, in r²SCAN+rVV10 without spin, then relaxed each glass's atoms and volume at 0 K. Springs kept the hot anions from pairing. So fast a quench leaves more disorder than a real glass has, and the composition may really crystallise or unmix.", "cells": 6, "density": {"method": "The volume that VASP's r²SCAN+rVV10 gave after the learned potential's quench.", "known_error": "It was 4% from the measured density (root mean square) in 45 oxide glasses and dense films.", "g_per_cm3": 5.62}, "thermal_conductivity": {"method": "Calculated by the harmonic theory of Allen and Feldman, in r²SCAN+rVV10 without spin, by our plane-wave PAW DFT code. That relaxed each cell's atoms again at its volume, to 0.003 eV/Å, and found its force constants by perturbation theory, at 500 eV and Γ. They were interpolated to 4×4×4 wavevectors, with the long-ranged forces of the Born charges. A mode's diffusivity sums its couplings to the others by the heat flux, and we gave that sum's delta function a Gaussian's standard deviation of 1.2 meV, which is four spacings of the lower half of the modes. The modes have Bose–Einstein statistics, and the structure is frozen at every temperature. Anharmonicity, the long free paths of sound waves, any electrons' heat and a film's interfaces are left out.", "known_error": "It usually reads low, and it failed its check on films. For about 55 bulk oxide glasses at room temperature, it gave a median 0.8 of the measured value, and 0.65 to 1.1 for eight in ten. About a quarter of those were measured as diffusivities, which we multiplied by our own heat capacities. For 19 oxide and nitride films the median was 0.8 too, but that range was 0.5 to 1.6, and it predicted the changes between one laboratory's films no better than assuming none. In–Zn and In–Ga–Zn oxides read 0.45 to 0.75, and no oxide of Hf or Zr could be checked. Other temperatures are nearly unchecked, and the cold values can be much lower still, as Si₃N₄'s was at 100 K.", "numerical_tests": "In tests on three to fourteen oxide cells each, other k-points, a higher cutoff or HSE06 moved the value at 300 K by under 2%. Twice the atoms moved Al₂O₃'s by 2%, and SiO₂'s by −1 ± 8%. VASP's force constants, with our own sum, agreed within 3% in two cells.", "at_300_k_w_per_m_k": 0.674, "its_standard_error_over_the_cells": 0.02, "by_cell_at_300_k_w_per_m_k": {"1": 0.729, "2": 0.701, "3": 0.73, "4": 0.619, "5": 0.646, "6": 0.62}, "thermal_diffusivity_at_300_k_mm2_per_s": 0.293, "by_temperature_w_per_m_k": {"100 K": 0.375, "150 K": 0.495, "200 K": 0.577, "250 K": 0.634, "300 K": 0.674, "400 K": 0.724, "500 K": 0.752, "600 K": 0.769}}, "minimum_thermal_conductivity": {"method": "Cahill and Pohl's formula, for comparison, with the speeds of sound from Voigt's averages of VASP's r²SCAN+rVV10 elastic constants. For those a learned potential proposed how the ions follow a strain.", "known_error": "For about 75 oxides and nitrides, the value at 300 K was a median 1.0 times the measured one, and 0.7 to 1.6 for eight in ten. Such cells' Young's moduli average about a fifth under the measured ones, so the speeds are probably a tenth low.", "longitudinal_and_transverse_speeds_km_per_s": [5.12, 2.73], "at_300_k_w_per_m_k": 0.95, "at_high_temperature_w_per_m_k": 1.1}, "thermodynamics": {"method": "Our harmonic sums over the same r²SCAN+rVV10 modes of our DFT code, at constant volume.", "known_error": "They weren't checked against measurements. They leave out anharmonicity, expansion, the glass transition and the configurational entropy.", "heat_capacity_j_per_g_k": {"100 K": 0.165, "150 K": 0.25, "200 K": 0.317, "250 K": 0.37, "300 K": 0.41, "400 K": 0.463, "500 K": 0.496, "600 K": 0.516}, "vibrational_entropy_at_300_k_j_per_k_and_mole_of_atoms": 18.4, "zero_point_energy_mev_per_atom": 76.5}, "vibrations": {"method": "Our sums over the same harmonic r²SCAN+rVV10 modes and Allen–Feldman diffusivities of our DFT code, with the cells pooled. A participation ratio is 1 where all atoms share a mode's energy equally.", "known_error": "They weren't checked against measurements. In four cells of various glasses, VASP's wavenumbers agreed within about 5 cm⁻¹ (root mean square). So small a cell describes the lowest band poorly, and overstates a localised mode's participation ratio.", "columns": ["per cent of the modes", "their mean diffusivity in mm²/s", "per cent of the conductivity at 300 K", "their mean participation ratio at Γ", "per cent of the infrared intensity at Γ, by the Born charges of every cell"], "by_wavenumber_per_cm": {"0 to 100": [7.9, 0.611, 22.8, 0.25, 1.0], "100 to 200": [17.7, 0.394, 31.9, 0.32, 4.8], "200 to 300": [15.9, 0.27, 18.3, 0.38, 10.7], "300 to 400": [12.3, 0.192, 9.0, 0.31, 12.8], "400 to 500": [12.1, 0.193, 7.6, 0.27, 15.0], "500 to 600": [11.2, 0.195, 6.0, 0.25, 14.7], "600 to 700": [8.5, 0.156, 3.0, 0.17, 10.8], "700 to 800": [4.8, 0.071, 0.6, 0.07, 5.8], "800 to 900": [3.9, 0.07, 0.4, 0.06, 7.7], "900 to 1000": [2.7, 0.054, 0.2, 0.05, 6.4], "1000 to 1100": [2.3, 0.079, 0.2, 0.05, 7.6], "1100 to 1200": [0.6, 0.074, 0.0, 0.03, 2.5], "1200 to 1300": [0.1, 0.014, 0.0, 0.02, 0.2]}}, "dielectric_response": {"method": "Perturbation theory in r²SCAN+rVV10 by our DFT code, on a shifted 2×2×2 mesh, with the ions' part from the harmonic modes at Γ. One soft mode can dominate that part in a cell, so these are medians over every cell.", "known_error": "These weren't themselves checked against measurements. In 356 oxide cells both constants were a median 2% above those of a method in VASP, whose static constant erred by about 25% against measured oxides. That one was 1.6 to 1.8 times too high for five of nine films with much La or Zr, and only 0.4 to 0.6 of the four highest measured constants, those of Nb₂O₅, SrTa₂O₆, LaLuO₃ and a bismuth borate.", "electronic_dielectric_constant": 3.73, "static_dielectric_constant": 11.9, "mean_born_charges_e": {"O": -1.94, "Si": 3.4, "Sn": 4.02}}, "run_times": ["r²SCAN+rVV10 relaxation, perturbation theory with a field and Allen–Feldman sums in our DFT code, 6 runs (99 to 102 atoms): 515 to 772 s each on 16 vCPUs (AMD EPYC, Intel Xeon)."]}